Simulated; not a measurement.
{"formula": "Ba6SbB3S12", "space_group": "P2_1/c", "property": "the gap and the moments in a hybrid functional", "method": {"name": "a hybrid functional, starting from the crystal as relaxed in r²SCAN+rVV10", "program": "dft", "settings": {"hybrid": "r2SCAN0"}, "run_in": "r²SCAN0", "as_run": ["The DFT code calculated the crystal as relaxed in r²SCAN+rVV10, with no atom moved, in r²SCAN0, which has 25% exact exchange at every range, with the rest of exchange and correlation from r²SCAN."], "in_general": "Bands and any moments are made self-consistent in the hybrid from the ground state's magnetic order, with atoms held and without spin–orbit coupling. The less a crystal screens, the more exact exchange it needs. In our tests against 125 nonmagnetic solids' measured gaps, HSE06 was mostly nearer where PBE0 gave under 5 eV, which averaged 0.5 too wide. PBE0 was nearer above. Beyond 6.5 eV both fell short. The DFT code gives the levels and the moments, and our own scripts find the band edges among them."}, "notes": ["The DFT code calculated the crystal as relaxed in r²SCAN+rVV10, with no atom moved, in r²SCAN0, which has 25% exact exchange at every range, with the rest of exchange and correlation from r²SCAN."], "structure": {"cell": {"a": 12.895, "b": 21.103, "c": 8.396, "beta": 101.65}, "sites": [["Ba", "4e", 0.0121, 0.1588, 0.3728], ["Ba", "4e", 0.1091, 0.6316, 0.658], ["Ba", "4e", 0.2642, 0.0825, 0.0585], ["Ba", "4e", 0.2694, 0.0129, 0.5495], ["Ba", "4e", 0.3678, 0.6376, 0.4047], ["Ba", "4e", 0.485, 0.6669, 0.9702], ["Sb", "4e", 0.2607, 0.248, 0.2368], ["B", "4e", 0.0568, 0.0056, 0.7688], ["B", "4e", 0.2357, 0.7201, 0.0274], ["B", "4e", 0.471, 0.5315, 0.7335], ["S", "4e", 0.0784, 0.0194, 0.2382], ["S", "4e", 0.0922, 0.0849, 0.71], ["S", "4e", 0.1119, 0.2046, 0.0369], ["S", "4e", 0.1317, 0.7384, 0.3929], ["S", "4e", 0.1654, 0.5483, 0.3458], ["S", "4e", 0.2301, 0.6343, 0.0315], ["S", "4e", 0.2636, 0.1536, 0.4172], ["S", "4e", 0.3359, 0.5566, 0.7295], ["S", "4e", 0.3447, 0.7397, 0.6598], ["S", "4e", 0.4096, 0.2062, 0.1272], ["S", "4e", 0.4344, 0.4113, 0.315], ["S", "4e", 0.4939, 0.5493, 0.2042]], "relaxed_in": "r²SCAN+rVV10", "starting_structure": "a measured one from the Crystallography Open Database"}, "values": {"band_gap_by_r²SCAN0_in_eV": 4.26}, "notes_on_the_results": {"notes": ["Band gap (r²SCAN0): 4.26 eV, indirect, from a point near k = (0.23, 0, −0.39) to a point near k = (0.15, 0, −0.16). At their nearest, the two edges' k-points lie 0.18 Å⁻¹ apart. The least direct gap is 4.28 eV, at a point near k = (0.15, 0, −0.16). r²SCAN+rVV10's own gap is 2.81 eV, and direct. Here k is in the reciprocal axes of the conventional cell."]}, "run_times": {"this_calculation": ["r²SCAN0 single point with band energies (88 atoms, 3 k-points, bands at 3 k-points): 7.2 min on 32 vCPUs (Intel Xeon)."]}}